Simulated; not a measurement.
{"formula": "Ba2Ag3SnBi4", "space_group": "P-4m2", "property": "optical response and colour of a metal", "method": {"name": "r²SCAN+rVV10", "program": "dft", "known_error": "In our tests on 21 metals, its reflectance near 633 nm missed the measured one by 4 percentage points in the median, but by 19 to 28 in copper, TiN and AuAl₂, and in an earlier test by 38 in VN."}, "notes": ["The spectrum is that of independent particles, without local fields or spin–orbit coupling. The free electrons' damping isn't calculated, but taken as 0.1 eV. The transitions between bands are smeared by 0.1 eV, and their lifetimes, which would smooth peaks and dips, are left out.", "A reflectance is a flat surface's at normal incidence, and the colour is that of its mirror reflection in daylight. They and ε are means over polarisations. The film is free-standing and has that mean ε, and the sunlight is AM1.5G. The sphere is far smaller than the wavelength, and a value for a range is a mean over photon energy.", "r²SCAN+rVV10 puts the filled d bands of Ag too high, so any transitions from them begin too low, in a true metal by some tenths of an eV.", "The lowest plasmon is taken as the first energy at which ε₁ rises through zero with an ε₂ under 2, or under 5 if that zero is sharp. The strongest peak of energy loss can lie far higher. Over 8 eV ε₁ often grazes zero, so the plasmon can be many eV wide, and another zero could have counted. Its energy hasn't been tested against measurement."], "structure": {"cell": {"a": 5.206, "c": 11.247}, "sites": [["Ba", "2g", 0, 0.5, 0.2553], ["Ag", "1a", 0, 0, 0], ["Ag", "2g", 0, 0.5, 0.6179], ["Sn", "1b", 0.5, 0.5, 0], ["Bi", "1c", 0.5, 0.5, 0.5], ["Bi", "1d", 0, 0, 0.5], ["Bi", "2g", 0, 0.5, 0.8683]], "relaxed_in": "r²SCAN+rVV10", "starting_structure": "a calculated one from the Alexandria database"}, "values": {"unscreened_plasma_energy_of_free_electrons_eV": 3.98, "least_unscreened_plasma_energy_over_polarisations_eV": 0.84, "polarisation_of_plasmon_and_onset": "across c", "lowest_plasmon_eV": 10.6, "interband_onset_eV": null, "reflectance_percent": {"450 nm": 49, "550 nm": 54, "633 nm": 51, "650 nm": 51}, "permittivity_at_633_nm": {"ε1": 4.9, "ε2": 20}, "interband_ε2": {"0.5 eV": 31, "0.75 eV": 16, "1 eV": 12, "1.25 eV": 14, "1.5 eV": 16, "2 eV": 20, "3 eV": 13, "5 eV": 5.9}, "colour_CIELAB": {"L*": 78, "a*": -3, "b*": 3, "C*": 4}, "sunlight_absorbed_by_an_opaque_piece_percent": 46, "daylight_through_a_10_nm_film_percent": 24, "width_of_hyperbolic_range_eV": 0.49, "absorption_of_a_small_sphere_in_water_um2_per_um3": {"400 to 700 nm": 15, "700 to 1350 nm": 6.1}, "mean_interband_ε2_from_800_to_2500_nm": 15}, "ground_state": {"method": "r²SCAN+rVV10", "program": "dft", "energy_above_hull_meV_per_atom": 64, "magnetic_order": "none"}, "notes_on_the_results": {"notes": ["The free electrons' plasma energy is 3.98 eV (4.8 across c and 0.8 along c). The plasmon is given for light polarised across c, where the crystal conducts best. That polarisation's ε₁ first rises through zero at 1.44 eV, but with an ε₂ of 15 that is too damped to count as a plasmon. The lowest zero that is sharp, or has little loss, is the plasmon at 10.60 eV.", "Up to 8 eV, the mean ε₂ of the transitions between bands has a local peak of 20 at 2.1 eV. For light polarised across c, the ε₂ of the transitions between bands is already over 1 at 0.3 eV, the lowest energy that is looked at, so no onset is given. A clear window, in which it stays under 1 just above the plasmon, is looked for only where the plasmon lies under 5 eV.", "At 633 nm, depending on the polarisation, it reflects 53% across c and 48% along c, a contrast of 5 points.", "The absorption of a small sphere of it in water has no strong, clear peak between 0.5 and 5 eV, but rises to 91 μm² per μm³ by 5 eV. The sphere's plasmon needs ε₁ near −3.5 and a small ε₂.", "From 0.48 eV to 0.97 eV the crystal is hyperbolic: ε₁ is negative for one polarisation and positive for another, and in both larger in size than ε₂. The loss matters least at 0.60 eV, where ε is −65 + 36i across c and 14 + 6.2i along c. Its lower end is set by the positive ε₁, and just beyond it ε is 10 + 10i along c. Its upper end is set by the negative ε₁, and just beyond it ε is −18 + 18i across c."]}, "run_times": {"this_property": ["r²SCAN+rVV10 single point with independent-particle optics (10 atoms, 196 k-points, 98-point k-mesh for the optics, 170 bands, k·p interpolation between the k-points): 93 s on 4 vCPUs (AMD EPYC)."]}}